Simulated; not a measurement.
{"formula": "BaPd5P2", "space_group": "Immm", "property": "Bader charges", "method": {"name": "r²SCAN, with Bader's analysis of the density", "program": "our DFT code", "known_error": "In our tests on over 100 crystals, our DFT code's and VASP's mean charges of an element differed by 0.01 e in the median, and by about 0.3 e at most, in perchlorates, where our DFT code's match a calculation with all the electrons."}, "notes": ["A Bader charge is not an oxidation state: in a salt it's usually smaller, and in an alloy it also counts how the atoms share the space.", "Our own script averages the atoms' charges, and gives any maximum of the density on a bond between two like atoms of a non-metal or metalloid to those atoms.", "Electrons between the atoms, as in an electride, count as an atom's unless the density has a maximum there."], "values": {"mean_charges_e": {"Ba": 1.32, "Pd": -0.17, "P": -0.23}, "mean_basin_volumes_Å3": {"Ba": 23.8, "Pd": 17.9, "P": 15.0}}, "structure": {"cell": {"a": 4.166, "b": 6.948, "c": 9.901}, "sites": [["Ba", "2a", 0, 0, 0], ["Pd", "2d", 0.5, 0, 0.5], ["Pd", "8l", 0, 0.1937, 0.3344], ["P", "4j", 0.5, 0, 0.2669]], "relaxed_in": "r²SCAN", "starting_structure": "a calculated one from the Open Quantum Materials Database"}, "ground_state": {"method": "r²SCAN", "program": "our DFT code", "energy_above_hull_meV_per_atom": 21, "magnetic_order": "none"}, "run_times": {"this_property": ["Our DFT code, r²SCAN single point with Bader charges (8 atoms, 640 k-points): 29 s on 4 vCPUs (AMD EPYC)."]}}